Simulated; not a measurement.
{"formula": "RbKCdBr4", "space_group": "P2_1/m", "property": "orbital make-up of the electronic states", "method": {"name": "r²SCAN+rVV10, with Löwdin's projections of the states", "program": "our DFT code", "known_error": "In our tests on 61 crystals, our DFT code and VASP agreed within 0.05 eV on a centre and 1 point on a share nine times in ten, but another choice of orbitals often changes a share by 10 to 60% of itself, and typically moves a centre by 0.1 eV, or by 0.3 for an early metal's d and 0.7 for a metal's p."}, "notes": ["Our DFT code projects the states on free atoms' orbitals, made orthogonal by Löwdin's method, and our own script averages over energy, so counts and shares are approximate.", "A shell's centre is the mean energy of the middle 80% of its filled states, over all its element's atoms, and its marks are the means around their 10% and 90% points. Its count includes its share of the bonds, so a formally empty shell has one too.", "In our tests against measurement (in arXiv:1505.05245 and arXiv:2007.11150), r²SCAN put the d states of Zn and Cd 1.6 to 3.2 eV too high.", "Energies are from the valence-band top, and states are counted down to −17 eV. A shell may have gaps between its marks, so its centre is a mean and needn't be a level. Weight in a distant band can pull a mark far out, and the centre too.", "The shares of the highest filled and the lowest empty state are means over any states that are degenerate with them. Those within 0.3 eV can differ, since a flatter band nearby can outweigh that state.", "These states are calculated without spin–orbit coupling, which would split Br 4p and Rb 4p.", "The remaining notes are on the crystal's structure and ground state.", "The gap of a halide in r²SCAN+rVV10 is typically 25 to 35% too narrow, by our tests."], "caution": "Some of these results are doubtful; see the notes after them.", "values": {"filled_shells": {"Rb 4p": {"electrons_per_atom": 6.0, "centre_eV": -9.29, "lower_mark_eV": -9.3, "upper_mark_eV": -9.3}, "K 3p": {"electrons_per_atom": 6.0, "centre_eV": -12.01, "lower_mark_eV": -12.1, "upper_mark_eV": -12.0}, "Cd 4d": {"electrons_per_atom": 10.0, "centre_eV": -7.08, "lower_mark_eV": -7.1, "upper_mark_eV": -6.9}, "Br 4p": {"electrons_per_atom": 5.7, "centre_eV": -1.13, "lower_mark_eV": -2.4, "upper_mark_eV": -0.5}}, "shares_within_0.3_eV_of_the_valence_band_top_percent": {"Br 4p": 96, "Cd 4d": 2, "the rest": 1}, "shares_within_0.3_eV_of_the_conduction_band_bottom_percent": {"Br 4p": 18, "the rest": 82}, "shares_of_the_highest_filled_state_percent": {"Br 4p": 97, "Cd 4d": 2, "the rest": 1}, "shares_of_the_lowest_empty_state_percent": {"Br 4p": 14, "the rest": 86}}, "structure": {"cell": {"a": 7.552, "b": 7.484, "c": 9.215, "beta": 107.8}, "sites": [["Rb", "2e", 0.2523, 0.25, 0.4418], ["K", "2e", 0.2736, 0.25, 0.9406], ["Cd", "2e", 0.7312, 0.25, 0.8129], ["Br", "2e", 0.9176, 0.25, 0.6196], ["Br", "2e", 0.934, 0.25, 0.0951], ["Br", "4f", 0.5089, 0.0112, 0.2446]], "relaxed_in": "r²SCAN+rVV10", "starting_structure": "a calculated one from the Alexandria database"}, "ground_state": {"method": "r²SCAN+rVV10", "program": "our DFT code", "energy_above_hull_meV_per_atom": 41, "magnetic_order": "none"}, "notes_on_the_results": {"notes": ["The highest energy at which Rb 4p holds most of the states is −9.22 eV, and the next band begins 2.05 eV above that. The highest energy at which K 3p holds most of the states is −11.92 eV, and the next band begins 2.55 eV above that.", "The rest of the states lies in shells that aren't named, such as most elements' outer s, or in no orbital, as between the atoms. At the conduction-band bottom it is so large that the named shells are a poor description. Most metals' empty p shells aren't projected on, so their neighbours' counts and shares take in part of that weight."]}, "run_times": {"this_property": ["Our DFT code, r²SCAN+rVV10 single point with density of states (14 atoms, 48 k-points, 448-point k-mesh for the density of states): 24 s on 16 vCPUs (AMD EPYC)."]}}